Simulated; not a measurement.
{"film": "Ir", "face": "Ir(211)", "precursor": "Ir(C2H4)2Cp", "co_reactants": ["H2"], "abbreviations": {"CpH": "cyclopentadiene, C5H6", "Cp": "cyclopentadienyl, C5H5"}, "about": "A calculated cycle of thermal atomic layer deposition (ALD), in growth on one face of the film itself, so it says nothing of nucleation on another material. Its values are calculated, and use a measurement only where they say so. The precursor and the process may never have been tried, and volatility wasn't calculated. * marks an adsorbed species, (g) a gas and (s) a solid. Formulas show which atoms are joined, and no multiple bonds.", "caveat": "In rev-vdW-DF2's tests of this slab with Cl, CO and an adatom, a finer k-mesh than the energies' moved an energy of adsorption by up to 0.008 eV (0.4%), a wider cell (where the site was the same) by 0.009 eV (0.5%), and more held layers by 0.02 eV (1.2%), where the percentages are of those energies' mean size.", "series": ["Thermal ALD on Ir(211) with H2, in which the metal's precursor changes", "Thermal ALD on Ir(211) from Ir(C2H4)2Cp, in which the co-reactant changes", "Thermal ALD from Ir(C2H4)2Cp and H2, in which the film or its face changes"], "conditions": "Ir(C2H4)2Cp at 10 Pa for 2 s, then H2 at 100 Pa for 10 s, each followed by 5 s in vacuum.", "method": {"slab": "The slab was cut from the crystal at rev-vdW-DF2's lattice (a = 3.859 Å), and is 8.5 Å thick, with its lowest 50% of atoms held. It has (111) terraces three atoms wide, between (100) steps.", "dft": "Plane-wave PAW DFT in our DFT code. Each adsorbed fragment and each step was calculated alone on a slab about 11 to 14 Å wide. Learned potentials proposed poses and paths, and rev-vdW-DF2 gave the structures and the adsorbates' harmonic vibrations. r²SCAN+rVV10, optB88-vdW and RPBE are single points on those. optB88-vdW is close kin to rev-vdW-DF2, so their agreement shows little. RPBE has no dispersion, and can leave a molecule unbound on those structures, which acts as a false barrier to its landing, so its kinetics means little for bulky precursors.", "network": "The steps were listed by rule: the loss of each ligand, the scissions of small fragments, chosen transfers of H and of ligands, and the ways to volatile products. A step outside that list may be faster. A metal complex or silane that any of our cycles doses is taken only in the pose in which it lands, even where a step makes it on the face. Some have a form that is lower by 0.2 to about 2 eV, so such a step can be far too slow. A larger ligand breaks down only by the one or two routes that a rough search with the learned potential PET-MAD found easiest, and takes H in one order. That choice matters: for one Ru precursor, adding other cycles' carbon fragments cut the growth 7 to 600 times, and the precursor's own deposition thousands of times.", "rates": "Harmonic transition-state theory, on the adsorbates' own modes less a saddle's lowest, with those under 50 cm⁻¹ raised to that, and ideal gases with their full entropy. There's no tunnelling, and equivalent paths count once. Diffusion and a molecule's landing in its adsorbed state are assumed to have no barrier. An atom joins or leaves a solid, with no barrier, as a bare adatom. On a flat face a lone one usually lies well above the solid, so the last ligand may leave more easily at a real step or island. A metal atom can also do so with one of the face's O, as at a kink, and in a further run with one halogen. Either can give etching, which may or may not be real. Where DFT's layers of a compound film's own elements, or of Al or Zn, gather into islands, atoms also pass straight between those and the solids, which can speed etching as well as growth, though a step's values are a lone adatom's. Other atoms first have to leave theirs.", "simulation": "Our own mean-field rate equations, with 15 sites a nm² and nothing fitted to measurements, ran from the clean face for up to 100 cycles. Residues can go on building up for thousands, so even a growth that isn't marked as still changing may later fall, or stop. By-products never return, one with a metal, Si or B but no C or H leaves no faster than its vapour pressure in that functional allows (where it isn't also a reactant, and the calculated solids and 100 Pa of O2 can make it up; RPBE's is often many powers of ten above the others', and can give false etching), and the face keeps its structure. In a cycle, residues stay on top and block the face, and a solid that their chemical potentials favour is only noted. The precursor was also run by itself, on the steps that all its cycles on this face share, and once more with its metal's carbides, nitrides, oxides and phosphides free to grow and one atomic layer of the film within reach. Any carbon of its own can also become graphite, with no barrier, in a third such run, and in no other. In those three its own O, and its N except on a nitride, are crowded as its other fragments are. No other solid has a surface of its own, so the model can miss the growth of an oxide that ends a real window. The cycles ended sooner only where they repeated exactly, or were very slow to integrate. Any others are marked as still changing if their deposit varied by over 5% plus 0.005 atoms a nm² in the last 30, unless they swing. A swing's mean can depend on the time steps. Bare foreign adatoms that are under 1e-20 a site name no solid, unless the face also holds islands of them, or bare carbon chains.", "crowding": "A fragment's binding weakens as in DFT's layers of it, or of one with the same two or more atoms other than H, and steeply beyond the densest, which a small cell can make too sharp for a large ligand. Any other, and NH3, is raised by the layer's spreading pressure times its van der Waals footprint, and if it's volatile by at most its binding. Any attraction in DFT's layers is left out, unless single atoms gather into islands. A gas with a calculated vapour pressure counts as volatile above 1e-4 Pa, a sharp switch that can itself start or stop the growth. Only this cycle's own layers lend their curves, so another cycle on this face may crowd the same fragment differently. A molecule that may lie on top of the layer takes almost no room, so one that evaporates slowly can pile up past a layer. A metal complex's saddle is raised as its reactants are, and any other by the mean of its two sides. There are no hydrogen bonds between unlike species, so NH3 and H2O are hindered too much. In 5678 of our rev-vdW-DF2 calculations of a fragment or a saddle in a layer of another, made after this rule was chosen, the mean rise was 0.52 eV, and 0.80 eV by this rule, whose mean error was 0.50 eV (77% of the rises' mean size). 40% of those layers were of O, CO, Cl or F, and 75% on pure metals. A full layer can jam, since a step's products need their whole size in it, which can give a false lack of growth. Growth can be very sensitive to those sizes: making one residue 7% smaller cut one cycle's a hundredfold, and giving fragments that differ only in H their own sizes, in place of one, moved some onsets by over 200 K, in several functionals alike. The model also assumes that H crowds only H, that bare metal atoms crowd only each other, that a co-reactant's own O, N, halogen, Si, B, Al or Zn species crowd only each other (but for O beside a halide or oxide precursor), and that all the rest crowd each other. In DFT's layers those groups do crowd each other. The assumption stands in for a real layer's defects and for reactions on top of it, so the groups' amounts can add up to more than a real face holds. One further run has a single group. Where a layer was calculated in two cells, and its lone fragment binds more strongly in the wider one than in the narrower, that gain is left out, as is any smaller repulsion."}, "checks_against_measurements": ["This model missed our pass mark against published processes (70% of each outcome right, and temperatures within 50 K, better than guessing their median and 75% in order). So did an earlier version, whose cases guided its changes. It ran at its own doses, on flat faces, and is fitted to no case, but wasn't built blind to any. Growth counted, self-limited or not, at any temperature that the paper tried, unless one foreign solid stayed favoured. The figures are rev-vdW-DF2's. Its new cases are too few for a pass. Of 6 processes that grew the metal, it grew it in 3, but all of those are just old cases with one more dose. In 6 that grew an oxide or a nitride, it grew no metal, but nothing else either. For 7 precursors, its temperatures of decomposition were a mean 219 K from the published ones (42% of the absolute temperature; +162 K with its sign), or 120 K (23%; +40 K) if their carbon can become graphite, against 85 K for guessing their median. Many of the published ones are only upper bounds, and one is disputed. On the old cases, which are no test of the changes, it grew the metal in 19 of the 24 that did (RPBE in 4, and rev-vdW-DF2 in 2 if every adsorbate crowds every other), and wrongly in 3 of the 11 that didn't. It was off by 78 K (16%; +58 K) in 18 lowest reported temperatures of growth, against 47 K for guessing, and by 267 K (50%; +255 K) in 8 of decomposition, or 126 K (24%; +37 K) with graphite, against 86 K. Temperatures outside 50 to 650 °C count as those ends, and without graphite 9 of the 15 precursors didn't decompose below 650 °C. Most of the processes that grew the metal burn the ligands of Ru, Rh or Ir, and none confirms the model's growth from a chloride, or of a silicide or an aluminide.", "Against the tabulated enthalpies of 26 whole reactions of 12 precursors (halides, carbonyls and RuO₄), for each molecule of precursor, the mean absolute error was 1.57 eV (47% of the mean size) in rev-vdW-DF2, 1.59 (47%) in r²SCAN+rVV10, 1.94 (57%) in optB88-vdW and 1.76 (52%) in RPBE. Every one was too far uphill in every method, so the methods' spread doesn't show this error. VASP repeated three of them in all but RPBE, and was a further 0.05 to 0.36 eV uphill (2% to 13% of the error). In rev-vdW-DF2, 93 differences between them of over 0.3 eV (5.1 on average) were 15% off, and 95% had the right sign. So rev-vdW-DF2 missed our pass mark (0.5 eV and 15%). For 3 that burn two precursors' ligands, the mean absolute error was 5.53 eV (8.9% of the mean size) in rev-vdW-DF2, 4.46 (7.1%) in r²SCAN+rVV10, 5.67 (9.1%) in optB88-vdW and 4.88 (7.8%) in RPBE. So rev-vdW-DF2 missed our pass mark (the same).", "Against 15 barriers of small molecules on Ru, Rh, Ir and NiAl, derived from measurements (three are those of functionals that match molecular beams, one of them RPBE), the mean absolute error was 0.41 eV (46% of the mean size) in rev-vdW-DF2, 0.50 (55%) in r²SCAN+rVV10, 0.35 (39%) in optB88-vdW and 0.16 (18%) in RPBE. On average rev-vdW-DF2 put the 7 from the gas 0.56 eV (77%) too low, the 5 splittings on the surface 0.29 eV (31%) too low and the 3 recombinations 0.28 eV (22%) too high. In rev-vdW-DF2, 29 differences between them of over 0.2 eV (0.87 on average) were 58% off, and 86% had the right sign. So rev-vdW-DF2 missed our pass mark (0.2 eV and 25%, with differences under 50% off and 85% right in sign). RPBE met it. Trends between faces are barely tested. No measured case had a halogen, a precursor or a large ligand, or was on Mo or a silicide.", "Against 9 binding energies of H, O and small molecules on Ru, Rh and Ir, derived from measurements, the mean absolute error was 0.33 eV (29% of the mean size) in rev-vdW-DF2, 0.49 (43%) in r²SCAN+rVV10, 0.33 (29%) in optB88-vdW and 0.29 (25%) in RPBE. In rev-vdW-DF2, all of them were too strong. RPBE's error is mostly that of NH₃ and two alkanes, which it binds too weakly or not at all. In rev-vdW-DF2, 7 differences between them of over 0.2 eV (0.61 on average) were 25% off, and 100% had the right sign. So rev-vdW-DF2 missed our pass mark (0.2 eV and 25%, with differences under 50% off and 85% right in sign). Trends between faces are barely tested. No measured case had a halogen, a precursor or a large ligand, or was on Mo or a compound."], "this_network": {"fragments": 51, "steps": {"with a saddle": 62, "with no saddle on their lowest proposed path": 2, "with an estimated top": 2}, "layers": 9}, "how_steps_are_given": "Each functional's list is the reaction energy and the barrier (electronic, in eV), and log10 of the rate constant per second at 200, 300 and 400 °C. All are for the bare face, and count from reactants that lie apart, so crowding changes them. A rate is the constant times each reactant's coverage, and a landing's is for one site at its dose's pressure. The bonds and the prefactor are rev-vdW-DF2's, and the prefactor goes with the electronic barrier at 300 °C. The lists of fastest steps rank only scissions, chosen transfers and desorption, and not additions or most other reverse steps, which may be faster.", "cycle": {"simulation": "rev-vdW-DF2's at 275 °C", "outcome": "self-limited growth", "its last cycle's balance for each Ir atom, to two figures, without traces but with side reactions, which an endless supply of gas can make huge": "Ir(C2H4)2Cp(g) + 2.7 H2(g) → Ir(s) + 0.77 CpH(g) + 1.7 C2H4(g) + 1.8 CH4(g)", "doubt": "For its gases to leave at 275 °C, the model's crowding has to weaken their binding: CpH's by at least 1.2 eV. On a real face they may stay, or react in another way.", "route": "One closed route along that cycle's net flows, for one unit of Ir. Others run beside it, so its net reaction needn't be the balance.", "net": {"reaction": "Ir(C2H4)2Cp(g) + 2 H2(g) → Ir(s) + 5/6 CpH(g) + 11/6 C2H4(g) + 7/6 CH4(g)", "agreement": "The functionals agree on the sign at 300 °C, where they differ by up to 0.35 eV, or 14% of its mean size.", "by_other_methods": {"about": "Enthalpy at 298 K, partly from measurement. The gases and the solid's free atoms are in each method, in Gaussians, with rev-vdW-DF2's vibrations. The atoms condense by their elements' measured enthalpies of sublimation (CRC Handbook, 2000), and a compound forms from its elements in rev-vdW-DF2. It has no spin–orbit coupling, whose lowering of a heavy atom would put deposition further downhill. No rate or simulation uses it. Against the tabulated enthalpies of 12 reductions of gaseous halides and oxides by H₂, the mean absolute error was 0.46 eV (20% of the mean size) in ωB97M-V, 0.55 (23%) in ωB97M(2) and 0.35 (15%) in CCSD(T). So ωB97M-V missed our pass mark (0.5 eV and 15%). On the 26 reactions by which the slabs' methods were checked, the mean absolute error was 0.72 eV (21% of the mean size) in ωB97M-V, 0.85 (25%) in ωB97M(2) and 0.32 (9.4%) in CCSD(T). On the 3 that burn ligands, the mean absolute error was 1.68 eV (2.7% of the mean size) in ωB97M-V, 1.68 (2.7%) in ωB97M(2) and 0.32 (2.1%) in CCSD(T) (on the 1 that gave a value). No scored case had Rh or Ir.", "enthalpy_at_25_°C_eV": {"CCSD(T)": -0.96, "ωB97M-V": -1.22, "ωB97M(2)": -0.39}}}, "doses": [{"dose": "Ir(C2H4)2Cp", "sum": "Ir(C2H4)2Cp(g) → Ir(s) + 5/6 CpH(g) + 1/6 CCHCHC* + 11/6 C2H4(g) + 1/6 CHCHC*", "steps": [{"step": "Ir(C2H4)2Cp(g) → Ir(C2H4)2(Cp)*", "rev-vdW-DF2": [-4.92, 0.0, 3.7, 3.6, 3.6], "r²SCAN+rVV10": [-5.62, 0.0, 3.7, 3.6, 3.6], "optB88-vdW": [-4.73, 0.0, 3.7, 3.6, 3.6], "RPBE": [-2.34, 0.0, 3.7, 3.6, 3.6]}, {"step": "Ir(C2H4)2(Cp)* → Ir(C2H4)2* + (Cp)*", "rev-vdW-DF2": [-0.82, 0.01, 12.4, 12.4, 12.4], "r²SCAN+rVV10": [-0.85, 0.01, 12.5, 12.5, 12.5], "optB88-vdW": [-0.8, 0.03, 12.2, 12.2, 12.3], "RPBE": [-1.01, 0.02, 12.4, 12.4, 12.4], "bonds_at_the_saddle": "Ir–C 2.44 Å", "log10_prefactor": 12.5}, {"step": "Ir(C2H4)2* → Ir(C2H4)* + C2H4*", "rev-vdW-DF2": [-0.76, 0.13, 11.2, 11.5, 11.7], "r²SCAN+rVV10": [-0.77, 0.11, 11.4, 11.7, 11.8], "optB88-vdW": [-0.78, 0.15, 11.0, 11.3, 11.5], "RPBE": [-0.96, 0.13, 11.2, 11.5, 11.7], "bonds_at_the_saddle": "Ir–C 2.31 Å", "log10_prefactor": 12.6}, {"step": "(Cp)* → cyclo[CCHCHCHCH]* + H*", "times": "1/6", "rev-vdW-DF2": [0.11, 1.16, 2.7, 4.6, 6.0], "r²SCAN+rVV10": [-0.1, 1.06, 3.8, 5.5, 6.7], "optB88-vdW": [0.25, 1.3, 1.2, 3.4, 4.9], "RPBE": [0.51, 1.56, -1.6, 1.1, 3.0], "bonds_at_the_saddle": "C–H 1.48 Å", "log10_prefactor": 14.8}, {"step": "cyclo[CCHCHCHCH]* → CHCHCHCHC*", "times": "1/6", "rev-vdW-DF2": [-0.24, 1.07, 1.9, 3.9, 5.2], "r²SCAN+rVV10": [-0.19, 1.06, 2.0, 4.0, 5.3], "optB88-vdW": [-0.29, 1.13, 1.3, 3.3, 4.8], "RPBE": [-0.46, 1.06, 2.0, 4.0, 5.3], "bonds_at_the_saddle": "C–C 2.01 Å", "log10_prefactor": 13.3}, {"step": "CHCHCHCHC* → CCHCHCHC* + H*", "times": "1/6", "rev-vdW-DF2": [-0.28, 0.38, 10.7, 11.3, 11.7], "r²SCAN+rVV10": [-0.33, 0.32, 11.4, 11.9, 12.2], "optB88-vdW": [-0.19, 0.41, 10.4, 11.0, 11.4], "RPBE": [-0.08, 0.38, 10.7, 11.3, 11.7], "bonds_at_the_saddle": "C–H 1.38 Å", "log10_prefactor": 14.6}, {"step": "CCHCHCHC* → CCHCHCC* + H*", "times": "1/6", "rev-vdW-DF2": [-0.01, 0.83, 5.9, 7.2, 8.1], "r²SCAN+rVV10": [-0.2, 0.75, 6.8, 7.9, 8.8], "optB88-vdW": [0.1, 0.96, 4.5, 6.0, 7.1], "RPBE": [-0.12, 0.91, 5.0, 6.5, 7.5], "bonds_at_the_saddle": "C–H 1.61 Å", "log10_prefactor": 14.5}, {"step": "CCHCHCC* → CCHCHC* + C*", "times": "1/6", "rev-vdW-DF2": [-0.04, 1.28, 0.4, 2.7, 4.4], "r²SCAN+rVV10": [-0.12, 1.35, -0.3, 2.1, 3.8], "optB88-vdW": [-0.05, 1.14, 1.9, 4.0, 5.4], "RPBE": [-0.05, 1.12, 2.1, 4.1, 5.5], "bonds_at_the_saddle": "C–C 2.39 Å", "log10_prefactor": 14.0}, {"step": "Ir(C2H4)* → Ir* + C2H4*", "rev-vdW-DF2": [0.06, 0.67, 5.2, 6.5, 7.3], "r²SCAN+rVV10": [0.06, 0.67, 5.3, 6.5, 7.3], "optB88-vdW": [0.07, 0.67, 5.2, 6.5, 7.3], "RPBE": [0.22, 0.84, 3.5, 5.0, 6.1], "bonds_at_the_saddle": "Ir–C 3.08 Å", "log10_prefactor": 12.4}, {"step": "C2H4* → CH2CH* + H*", "times": "1/6", "rev-vdW-DF2": [-0.37, 0.27, 10.9, 11.2, 11.5], "r²SCAN+rVV10": [-0.5, 0.19, 11.7, 11.9, 12.0], "optB88-vdW": [-0.31, 0.34, 10.1, 10.6, 10.9], "RPBE": [-0.34, 0.3, 10.6, 11.0, 11.2], "bonds_at_the_saddle": "C–H 1.53 Å", "log10_prefactor": 13.6}, {"step": "C2H4* → C2H4(g)", "times": "11/6", "rev-vdW-DF2": [2.01, 2.01, -4.3, -0.7, 1.8], "r²SCAN+rVV10": [2.26, 2.26, -7.0, -2.9, -0.1], "optB88-vdW": [1.94, 1.94, -3.6, -0.1, 2.3], "RPBE": [1.32, 1.32, 3.0, 5.3, 7.0], "log10_prefactor": 17.0}, {"step": "CH2CH* → CH2C* + H*", "times": "1/6", "rev-vdW-DF2": [-0.17, 0.55, 8.1, 9.0, 9.5], "r²SCAN+rVV10": [-0.26, 0.52, 8.4, 9.2, 9.8], "optB88-vdW": [-0.08, 0.65, 7.1, 8.1, 8.8], "RPBE": [-0.07, 0.7, 6.5, 7.6, 8.4], "bonds_at_the_saddle": "C–H 1.36 Å", "log10_prefactor": 13.8}, {"step": "CH2C* → CHC* + H*", "times": "1/6", "rev-vdW-DF2": [-0.62, 0.27, 11.4, 11.6, 11.8], "r²SCAN+rVV10": [-0.75, 0.2, 12.0, 12.2, 12.3], "optB88-vdW": [-0.48, 0.4, 9.9, 10.4, 10.8], "RPBE": [-0.38, 0.5, 8.9, 9.6, 10.1], "bonds_at_the_saddle": "C–H 1.44 Å", "log10_prefactor": 14.0}, {"step": "(Cp)* + H* → CpH*", "times": "5/6", "rev-vdW-DF2": [0.3, 1.01, 2.0, 3.9, 5.3], "r²SCAN+rVV10": [0.38, 1.07, 1.4, 3.4, 4.8], "optB88-vdW": [0.21, 1.03, 1.8, 3.7, 5.1], "RPBE": [0.13, 1.02, 1.8, 3.8, 5.1], "bonds_at_the_saddle": "C–H 1.46 Å", "log10_prefactor": 12.8}, {"step": "CpH* → CpH(g)", "times": "5/6", "rev-vdW-DF2": [3.32, 3.32, -16.3, -10.3, -6.2], "r²SCAN+rVV10": [3.75, 3.75, -21.0, -14.2, -9.4], "optB88-vdW": [3.2, 3.2, -15.1, -9.3, -5.3], "RPBE": [2.1, 2.1, -3.4, 0.4, 3.0], "log10_prefactor": 18.9}, {"step": "C* + H* → CH*", "times": "1/6", "rev-vdW-DF2": [-0.05, 0.89, 3.9, 5.6, 6.7], "r²SCAN+rVV10": [0.08, 0.97, 3.1, 4.9, 6.1], "optB88-vdW": [-0.09, 0.9, 3.8, 5.5, 6.7], "RPBE": [-0.12, 0.87, 4.1, 5.7, 6.9], "bonds_at_the_saddle": "C–H 1.51 Å", "log10_prefactor": 13.4}, {"step": "CHC* + CH* → CHCHC*", "times": "1/6", "rev-vdW-DF2": [0.16, 1.56, -3.7, -0.8, 1.3], "r²SCAN+rVV10": [0.22, 1.6, -4.1, -1.1, 1.0], "optB88-vdW": [0.1, 1.53, -3.4, -0.5, 1.5], "RPBE": [0.15, 1.6, -4.1, -1.1, 1.0], "bonds_at_the_saddle": "C–C 2.07 Å", "log10_prefactor": 12.9}, {"step": "Ir* → Ir(s)"}]}, {"dose": "H2", "sum": "1/6 CCHCHC* + 1/6 CHCHC* + 2 H2(g) → 7/6 CH4(g)", "steps": [{"step": "CCHCHC* → CHCHC* + C*", "times": "1/6", "rev-vdW-DF2": [-0.35, 1.17, 1.0, 3.1, 4.6], "r²SCAN+rVV10": [-0.51, 1.11, 1.6, 3.6, 5.0], "optB88-vdW": [-0.35, 1.21, 0.6, 2.8, 4.3], "RPBE": [-0.3, 1.25, 0.2, 2.4, 4.0], "bonds_at_the_saddle": "C–C 1.73 Å", "log10_prefactor": 13.4}, {"step": "CHCHC* → CHC* + CH*", "times": "1/3", "rev-vdW-DF2": [-0.16, 1.4, -1.1, 1.4, 3.2], "r²SCAN+rVV10": [-0.22, 1.37, -0.8, 1.6, 3.4], "optB88-vdW": [-0.1, 1.43, -1.5, 1.1, 2.9], "RPBE": [-0.15, 1.45, -1.6, 1.0, 2.8], "bonds_at_the_saddle": "C–C 2.07 Å", "log10_prefactor": 13.7}, {"step": "H2(g) → H2*", "times": "2", "rev-vdW-DF2": [-0.06, 0.0, 5.8, 5.7, 5.7], "r²SCAN+rVV10": [-0.07, 0.0, 5.8, 5.7, 5.7], "optB88-vdW": [-0.07, 0.0, 5.8, 5.7, 5.7], "RPBE": [0.02, 0.02, 5.8, 5.7, 5.7]}, {"step": "H2* → 2 H*, with no saddle by assumption", "times": "2", "note": "Many starts of H2* fell apart as they relaxed on the learned potential PET-MAD, so the simulation lets it split and rejoin with no saddle, beside any path that has one. DFT didn't test that."}, {"step": "CHC* + H* → C2H2*", "times": "1/3", "rev-vdW-DF2": [0.36, 0.86, 3.9, 5.5, 6.6], "r²SCAN+rVV10": [0.43, 0.92, 3.3, 5.0, 6.2], "optB88-vdW": [0.29, 0.86, 3.9, 5.5, 6.6], "RPBE": [0.38, 0.87, 3.8, 5.4, 6.6], "bonds_at_the_saddle": "C–H 1.50 Å", "log10_prefactor": 13.1}, {"step": "C2H2* → 2 CH*", "times": "1/3", "rev-vdW-DF2": [-0.18, 1.13, 1.9, 3.9, 5.3], "r²SCAN+rVV10": [-0.19, 1.16, 1.6, 3.7, 5.1], "optB88-vdW": [-0.19, 1.16, 1.6, 3.6, 5.1], "RPBE": [-0.35, 1.09, 2.3, 4.3, 5.6], "bonds_at_the_saddle": "C–C 2.00 Å", "log10_prefactor": 13.9}, {"step": "C* + H* → CH*", "times": "1/6", "values": "as above"}, {"step": "CH* + H* → CH2*", "times": "7/6", "rev-vdW-DF2": [0.4, 0.89, 3.4, 5.1, 6.3], "r²SCAN+rVV10": [0.51, 0.98, 2.4, 4.3, 5.6], "optB88-vdW": [0.3, 0.86, 3.6, 5.3, 6.5], "RPBE": [0.27, 0.84, 3.9, 5.5, 6.7], "bonds_at_the_saddle": "C–H 1.22 Å", "log10_prefactor": 12.9}, {"step": "CH2* + H* → CH3*", "times": "7/6", "rev-vdW-DF2": [0.44, 0.6, 6.7, 7.8, 8.7], "r²SCAN+rVV10": [0.48, 0.63, 6.3, 7.6, 8.4], "optB88-vdW": [0.43, 0.6, 6.6, 7.8, 8.6], "RPBE": [0.4, 0.57, 6.9, 8.1, 8.8], "bonds_at_the_saddle": "C–H 1.57 Å", "log10_prefactor": 13.1}, {"step": "CH3* + H* → CH4*", "times": "7/6", "rev-vdW-DF2": [0.8, 1.03, 2.4, 4.4, 5.9], "r²SCAN+rVV10": [0.94, 1.16, 1.0, 3.3, 4.9], "optB88-vdW": [0.68, 0.98, 2.9, 4.8, 6.2], "RPBE": [0.62, 0.93, 3.4, 5.3, 6.6], "bonds_at_the_saddle": "C–H 1.43 Å", "log10_prefactor": 13.5}, {"step": "CH4* → CH4(g)", "times": "7/6", "rev-vdW-DF2": [0.22, 0.22, 11.6, 11.9, 12.0], "r²SCAN+rVV10": [0.36, 0.36, 10.1, 10.6, 11.0], "optB88-vdW": [0.22, 0.22, 11.6, 11.9, 12.0], "RPBE": [-0.17, 0.0, 13.0, 13.1, 13.1], "log10_prefactor": 13.8}]}]}, "competing_reactions": {"fastest_steps_of_each_reactant_and_ligand": {"Ir(C2H4)2(Cp)*": [{"step": "Ir(C2H4)2(Cp)* → Ir(C2H4)2* + (Cp)*", "values": "as above"}, {"step": "Ir(C2H4)2(Cp)* → Ir(C2H4)(Cp)* + C2H4*", "note": "Its top isn't a converged saddle, but is held where a learned potential's was. In DFT further bonds parted beyond its top.", "rev-vdW-DF2": [-0.57, 0.29, 9.5, 10.1, 10.5], "r²SCAN+rVV10": [-0.55, 0.26, 9.8, 10.3, 10.7], "optB88-vdW": [-0.59, 0.33, 9.1, 9.7, 10.2], "RPBE": [-0.68, 0.31, 9.3, 9.9, 10.3], "log10_prefactor": 12.6}, {"step": "Ir(C2H4)2(Cp)* → Ir(cyclo[CCHCHCHCH])(C2H4)2* + H*", "rev-vdW-DF2": [-0.74, 1.1, 0.7, 2.6, 3.9], "r²SCAN+rVV10": [-0.85, 1.07, 1.0, 2.9, 4.2], "optB88-vdW": [-0.63, 1.23, -0.7, 1.4, 3.0], "RPBE": [-0.68, 1.41, -2.7, -0.2, 1.6], "bonds_at_the_saddle": "C–H 1.42 Å", "log10_prefactor": 12.2}, {"step": "Ir(C2H4)2(Cp)* → Ir(C2H4)2Cp(g)", "rev-vdW-DF2": [4.92, 4.92, -34.6, -25.3, -18.8], "r²SCAN+rVV10": [5.62, 5.62, -42.2, -31.5, -24.1], "optB88-vdW": [4.73, 4.73, -32.7, -23.7, -17.5], "RPBE": [2.34, 2.34, -7.2, -2.7, 0.4], "log10_prefactor": 17.9}], "H2*": [{"step": "H2* → H2(g)", "rev-vdW-DF2": [0.06, 0.06, 11.6, 11.6, 11.5], "r²SCAN+rVV10": [0.07, 0.07, 11.5, 11.5, 11.4], "optB88-vdW": [0.07, 0.07, 11.4, 11.4, 11.4], "RPBE": [-0.02, 0.0, 12.4, 12.2, 12.1], "log10_prefactor": 12.1}, {"step": "H2* → 2 H*", "rev-vdW-DF2": [-1.48, 0.1, 10.3, 10.5, 10.6], "r²SCAN+rVV10": [-1.76, 0.04, 11.0, 11.0, 11.1], "optB88-vdW": [-1.35, 0.12, 10.1, 10.3, 10.5], "RPBE": [-1.31, 0.23, 9.0, 9.4, 9.6], "bonds_at_the_saddle": "H–H 0.77 Å", "log10_prefactor": 11.4}], "C2H4*": [{"step": "C2H4* → CH2CH* + H*", "values": "as above"}, {"step": "C2H4* → 2 CH2*", "rev-vdW-DF2": [-0.19, 1.06, 2.4, 4.3, 5.7], "r²SCAN+rVV10": [-0.26, 1.05, 2.5, 4.4, 5.7], "optB88-vdW": [-0.18, 1.08, 2.1, 4.1, 5.5], "RPBE": [-0.22, 1.05, 2.5, 4.4, 5.7], "bonds_at_the_saddle": "C–C 2.05 Å", "log10_prefactor": 13.6}, {"step": "C2H4* → C2H4(g)", "values": "as above"}], "(Cp)*": [{"step": "(Cp)* → cyclo[CCHCHCHCH]* + H*", "values": "as above"}]}, "the_precursor_alone": {"about": "One dose and purge of the precursor on the clean face at 400 °C, in rev-vdW-DF2's simulation.", "gases_given_off_less_taken_up_per_nm2": {"H2(g)": 5.5, "C2H4(g)": 4.1, "Ir(C2H4)2Cp(g)": -3.4, "CpH(g)": 1.3, "C2H2(g)": 0.0053}, "left_on_each_nm2": {"CHCHC*": 3.8, "CCHCHC*": 0.88, "C2*": 0.64}, "one_of_its_routes": "Ir(C2H4)2Cp(g) → Ir(s) + 5/6 CpH(g) + 1/6 CCHCHC* + 11/6 C2H4(g) + 1/6 CHCHC*", "steps": [{"step": "Ir(C2H4)2Cp(g) → Ir(C2H4)2(Cp)*", "values": "as above"}, {"step": "Ir(C2H4)2(Cp)* → Ir(C2H4)2* + (Cp)*", "values": "as above"}, {"step": "Ir(C2H4)2* → Ir(C2H4)* + C2H4*", "values": "as above"}, {"step": "(Cp)* → cyclo[CCHCHCHCH]* + H*", "times": "1/6", "values": "as above"}, {"step": "cyclo[CCHCHCHCH]* → CHCHCHCHC*", "times": "1/6", "values": "as above"}, {"step": "CHCHCHCHC* → CCHCHCHC* + H*", "times": "1/6", "values": "as above"}, {"step": "CCHCHCHC* → CCHCHCC* + H*", "times": "1/6", "values": "as above"}, {"step": "CCHCHCC* → CCHCHC* + C*", "times": "1/6", "values": "as above"}, {"step": "Ir(C2H4)* → Ir* + C2H4*", "values": "as above"}, {"step": "C2H4* → CH2CH* + H*", "times": "1/6", "values": "as above"}, {"step": "C2H4* → C2H4(g)", "times": "11/6", "values": "as above"}, {"step": "CH2CH* → CH2C* + H*", "times": "1/6", "values": "as above"}, {"step": "CH2C* → CHC* + H*", "times": "1/6", "values": "as above"}, {"step": "(Cp)* + H* → CpH*", "times": "5/6", "values": "as above"}, {"step": "CpH* → CpH(g)", "times": "5/6", "values": "as above"}, {"step": "C* + H* → CH*", "times": "1/6", "values": "as above"}, {"step": "CHC* + CH* → CHCHC*", "times": "1/6", "values": "as above"}, {"step": "Ir* → Ir(s)", "values": "as above"}]}, "by_thermodynamics": {"about": "Each reactant's most favourable overall reaction by itself or with the film, whatever its rate, among the calculated solids and this network's gases, by rev-vdW-DF2's free energy at 300 °C.", "Ir(C2H4)2Cp": {"reaction": "Ir(C2H4)2Cp(g) → Ir(s) + 23/4 C(s) + 13/4 CH4(g)", "agreement": "The functionals agree on the sign at 300 °C, where they differ by up to 0.94 eV, or 14% of its mean size."}, "H2": "none"}, "decomposition_in_the_gas": {"method": "Single points in Gaussian bases in our DFT code, on PBE0-D3(BJ) structures, for the single steps that a search with the learned potential OrbMol-v2 found likeliest. Saddles have transition-state theory's rates, and bonds that break without one a ceiling, from rejoining at every collision. The rates are for 10 Pa of the vapour in 100 Pa of N2, and are forward ones alone, so less is lost where the products rejoin. Surfaces, chains and routes of several steps aren't counted, and can be far faster. Against 5 measured rates of silanes' and aluminium alkyls' eliminations at high pressure, the rates were off by a mean factor of 18.1 in ωB97M-V, 19.8 in PBE0-D3(BJ) and 86.0 in r²SCAN-D4. As free-energy barriers, in ωB97M-V, 8 differences between them of over 0.2 eV (0.68 on average) were 29% off, and 100% had the right sign. So ωB97M-V missed our pass mark (tenfold, with differences under 50% off and 85% right in sign). No transition metal's rate was checked, nor the slowing at low pressure. These rates aren't in the simulation.", "Ir(C2H4)2Cp": {"fastest_at_400_°C": "Ir(C2H4)2Cp → Ir(C2H4)Cp + C2H4", "log10 of a ceiling on the calculated channels' forward rate per second at 200, 300 and 400 °C": {"ωB97M-V": [-3.6, 0.2, 2.9], "PBE0-D3(BJ)": [-4.6, -0.6, 2.2], "r²SCAN-D4": [-4.5, -0.5, 2.4], "ωB97M(2)": [-5.3, -1.1, 1.8], "CCSD(T)": [-4.0, -0.1, 2.7]}}, "H2": {"fastest_at_400_°C": "H2 → 2 H", "log10 of a ceiling on the calculated channels' forward rate per second at 200, 300 and 400 °C": {"ωB97M-V": [-39.8, -31.6, -25.8], "PBE0-D3(BJ)": [-38.0, -30.1, -24.5], "r²SCAN-D4": [-39.4, -31.3, -25.6], "ωB97M(2)": [-39.8, -31.6, -25.8], "CCSD(T)": [-40.2, -31.9, -26.1]}}}}, "simulated_growth": {"about": "Simulated every 25 °C. Growth is the metal's atoms a nm² in the last cycle, and counts from 0.15. It's unlimited, as in chemical vapour deposition, if it's over 30 or if a dose of the precursor by itself still deposits over a quarter as much after 200 to 1,900 s of it, on the shared steps, which lack any traps or routes that this cycle's add. That deposit may then still be changing, by tenfold or more. What one reactant deposits otherwise is named at about that share, and etching is a net loss of the metal. Such rates assume an endless supply of gas. Self-limited growth needn't be saturated, since the cycle may clear the residues that stop a reactant by itself. A window is where growth is self-limited, the metal's share of the deposit is within 9 at.% of the film's, the precursor doesn't go on depositing with its residues, and no foreign solid is named. One is named only if it's favoured at the end of every dose (in unlimited growth, of the precursor's), among the elements and the incomplete set of compounds, nearly all binary, that were calculated. The face also has to hold over one atom a nm² of each of its foreign elements, even if only in whole ligands, so a solid may be favoured within a window too. Of several, the one that gains most for each of its atoms is named, though another may be more stable. Where the cycles swing, and no solid passes that test in all of them, one that passes it in over half of them is named. All four functionals put every checked deposition from a halide, a carbonyl or RuO4 too far uphill, by about half of its enthalpy's mean size, so a lack of growth, or etching, may be false even where they agree.", "doubt": "In the model all sites are alike, and each fragment and top has the best place that was found, so on this face every site can act as the step's edge, and the terraces have no paths of their own. As the precursor lands, a ligand already lets go of much of its hold on the metal, so its binding includes that, and its first barriers aren't those of the whole molecule. Whether a search finds such a form is partly chance, and can make similar precursors' binding differ by over 2 eV. The precursor's carbon has no sink in the model's main runs, so any that stays shuts the face, and limits the growth by assumption. A lack of deposition by the precursor alone, or a window's upper end, is therefore no sign that it's stable. In the other limit, if its carbon can also become graphite with no barrier, which may be too easy, the precursor alone first goes on depositing at 400 °C in rev-vdW-DF2. Only bare C atoms and chains become graphite, so any other fragments can jam the face, and delay that by over 100 K. At 225 °C in rev-vdW-DF2; 225 °C in r²SCAN+rVV10 the cycles don't settle, but swing, and their mean is given. Such swings need the model's uniform layer, and may not be real.", "rev-vdW-DF2": {"outcomes": {"50 to 75 °C": "self-limited growth", "100 to 125 °C": "self-limited growth, with solid C favoured", "150 to 175 °C": "no growth of Ir", "200 to 650 °C": "self-limited growth"}, "°C": [100, 150, 200, 250, 300, 350, 400], "Ir in a cycle": [1.3, 0.1, 2.6, 10, 8.6, 6.0, 3.4], "Ir from the precursor alone, with no sink for its carbon": [0, 0, 0, 0, 0, 0, 0], "Ir from the precursor alone, if its residues can form solids, and its carbon graphite, with no barrier": [0, 0.0063, 0.024, 0, 0, 0, 7.9], "still_changing_in_the_last_cycle": "75 to 125 and 175 °C", "earlier_cycles_that_did_grow_where_the_last_doesn't,_if_ten_or_more": {"175 °C": 52}, "where_the_layer_swings_from_cycle_to_cycle_so_that_the_last_ones'_mean_is_given": "225 °C", "C left in broken ligands by its first dose": [12, 16, 15, 16, 16, 16, 16]}, "r²SCAN+rVV10": {"outcomes": {"50 to 75 °C": "self-limited growth", "100 to 125 °C": "self-limited growth, with solid C favoured", "150 °C": "self-limited growth", "175 to 200 °C": "no growth of Ir", "225 to 650 °C": "self-limited growth"}, "°C": [100, 150, 200, 250, 300, 350, 400], "Ir in a cycle": [1.9, 1.8, 0, 12, 8.0, 4.7, 2.9], "Ir from the precursor alone, with no sink for its carbon": [0, 0, 0, 0, 0, 0, 0], "Ir from the precursor alone, if its residues can form solids, and its carbon graphite, with no barrier": [0, 0, 0.016, 0, 0, 0, 7.0], "still_changing_in_the_last_cycle": "75 and 150 to 175 °C", "earlier_cycles_that_did_grow_where_the_last_doesn't,_if_ten_or_more": {"175 °C": 43}, "where_the_layer_swings_from_cycle_to_cycle_so_that_the_last_ones'_mean_is_given": "225 °C", "C left in broken ligands by its first dose": [12, 16, 16, 16, 17, 17, 17]}, "optB88-vdW": {"outcomes": {"50 to 650 °C": "self-limited growth"}, "°C": [100, 150, 200, 250, 300, 350, 400], "Ir in a cycle": [7.2, 0.61, 0.87, 13, 12, 9.8, 5.9], "Ir from the precursor alone, with no sink for its carbon": [0.007, 0.011, 0, 0, 0, 0, 0], "Ir from the precursor alone, if its residues can form solids, and its carbon graphite, with no barrier": [0.01, 0, 0.011, 0.014, 0, 0, 14], "still_changing_in_the_last_cycle": "125 °C", "C left in broken ligands by its first dose": [9.2, 14, 15, 16, 16, 16, 16]}, "RPBE": {"outcomes": {"50 to 650 °C": "self-limited growth"}, "°C": [100, 150, 200, 250, 300, 350, 400], "Ir in a cycle": [3.8, 3.9, 1.1, 13, 12, 8.8, 5.5], "Ir from the precursor alone, with no sink for its carbon": [0, 0.025, 0, 0, 0, 0, 0], "Ir from the precursor alone, if its residues can form solids, and its carbon graphite, with no barrier": [0, 0.025, 0.01, 0.015, 0, 19, 16], "still_changing_in_the_last_cycle": "150 to 175 °C", "C left in broken ligands by its first dose": [2.1, 4.4, 7.9, 14, 14, 14, 14]}, "rev-vdW-DF2, if every adsorbate crowds every other": {"50 to 75 °C": "self-limited growth", "100 to 125 °C": "self-limited growth, with solid C favoured", "150 °C": "no growth of Ir", "175 to 275 °C": "no growth of Ir, with solid C favoured", "300 to 350 °C": "self-limited growth, with solid C favoured", "375 to 650 °C": "self-limited growth"}}, "one_simulated_cycle": {"about": "Cycle 3 of rev-vdW-DF2's simulation at 275 °C, on each nm². Only the largest amounts are given.", "doses": [{"dose": "Ir(C2H4)2Cp", "gases_given_off_less_taken_up": {"C2H4(g)": 16, "Ir(C2H4)2Cp(g)": -9.3, "CpH(g)": 7.2, "H2(g)": 2.6}, "left_after_its_purge": {"CHCHC*": 3.4, "CCHCHC*": 1.5, "C2*": 0.11}}, {"dose": "H2", "gases_given_off_less_taken_up": {"H2(g)": -28, "CH4(g)": 16, "C2H4(g)": 0.011}, "left_after_its_purge": {"H*": 0.15}}]}, "simulated_window_up_to_400_°C": {"rev-vdW-DF2": "50 to 75 and 200 to 400 °C", "r²SCAN+rVV10": "50 to 75, 150 and 225 to 400 °C", "optB88-vdW": "50 to 400 °C", "RPBE": "50 to 400 °C", "agreement": "All have one, and share 50 to 75 and 225 to 400 °C.", "rev-vdW-DF2, if every adsorbate crowds every other": "50 to 75 and 375 to 400 °C", "what the precursor's own deposition leaves of each window if its carbon can also become graphite with no barrier": {"rev-vdW-DF2": "50 to 75 and 200 to 375 °C", "r²SCAN+rVV10": "50 to 75, 150 and 225 to 375 °C", "optB88-vdW": "50 to 375 °C", "RPBE": "50 to 325 °C"}, "caveat": "Within rev-vdW-DF2's window, a long dose of the precursor by itself favours solid C. It might go on decomposing on that solid, which the model can't show, so a real window may end far lower.", "solids_within_a_cycle": "At 275 °C rev-vdW-DF2 favours solid C after Ir(C2H4)2Cp, by 1.11 eV an atom. The model keeps such atoms on top, for another dose to remove, so a real film may be less pure, or that solid.", "self-limited growth, without the window's other conditions": {"rev-vdW-DF2": "50 to 125 and 200 to 400 °C", "r²SCAN+rVV10": "50 to 150 and 225 to 400 °C", "optB88-vdW": "50 to 400 °C", "RPBE": "50 to 400 °C"}}}